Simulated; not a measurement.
{"material": "amorphous SiO₂/largely crystalline HfO₂ with an oxide layer of 50% Ba and 50% Yb", "family": "dipole layers between amorphous silica and largely crystalline hafnia", "design": {"dopant": "Ba", "codopant": "Yb", "share": 50}, "added_cations_1e14_per_cm2": {"Ba": 3.63, "Yb": 3.63}, "method": "Learned potentials made this structure. NEP89 quenched the two films, and PET-MAD relaxed them, and then, with every mass set to 25 u, melted the middle of the stack at 5000 K, held it at 3200 K for 4.5 ps, cooled it to 1400 K in 9 ps and then to 100 K, and relaxed it. r²SCAN in VASP at 420 eV (PAW, Γ point, dipole correction) then relaxed it for up to 12 steps, towards 0.12 eV/Å. Atoms tagged 0 stayed where the potentials put them, and those tagged 2 moved as one body. A threshold shift is the vacuum step of a blank, which is the same stack with a layer of HfO₂, less this stack's. The learned potential is poor for open 4f shells, so it melted Lu in place of Yb, and only the DFT relaxation tells the two apart. There Yb is trivalent, with its 4f electrons held in the core, so their levels are left out of the gap. Our DFT code has no PAW file of Eu, Gd or Yb with 4f in the core, so VASP calculated these cells. The undoped ones are our DFT code's.", "check_against_measurements": "This method missed its check: for six elements, differences between mean shifts were 0.32 V off, where 0.25 was allowed and predicting no change gives 0.44. That supports a large change's direction, and not its size. The other quantities are unchecked. No measured shift was compared for Ba. No measured shift was compared for Yb.", "limits": "There is no silicon channel, gate metal or fixed charge, and the layer was put at the interface by hand. The potentials have no explicit long-range electrostatics. PET-MAD's energies favour large dipoles more than r²SCAN's do, so it probably exaggerates differences between layers. The slab's free faces can set its gap. The melt's height is fixed by an assumed volume for each oxide, which the added thickness mostly repeats.", "note": "This is one small glass. Its step scatters from glass to glass by 0.6 to 1.2 V, depending on the layer, so only the mean of many is a prediction. A state's shares are of its weight inside VASP's PAW spheres, and another division would give other shares.", "zero_of_the_shifts": "The blank only adds HfO₂ to HfO₂, which should shift nothing, yet its vacuum step lies 0.26 ± 0.05 V from that of the stack with no layer, for an unknown cause. So the zero of these shifts is unsure by about that much, and those from the blank were mostly more negative than the measured ones.", "threshold_shift_of_all_cells_V": {"mean": -0.922, "standard_error": 0.08, "cells": 127, "mean_from_the_stack_with_no_layer": -0.654}, "r2SCAN": {"vacuum_step_hafnia_less_silica_eV": 0.409, "slab_gap_eV": 3.495, "highest_filled_state_shares": {"Si": 0.0, "O": 0.84, "Hf": 0.01, "Yb": 0.08, "Ba": 0.07}, "lowest_empty_state_shares": {"Si": 0.29, "O": 0.48, "Hf": 0.02, "Yb": 0.19, "Ba": 0.02}, "threshold_shift_V": -2.241, "largest_force_left_eV_per_angstrom": 0.148, "dopants": {"Ba": {"effective_coordination_number": 4.57, "oxygen_bond_angstrom": 2.676, "share_of_its_oxygens_on_Si": 0.56, "share_of_its_oxygens_on_Hf": 0.56}, "Yb": {"effective_coordination_number": 5.19, "oxygen_bond_angstrom": 2.177, "share_of_its_oxygens_on_Si": 0.44, "share_of_its_oxygens_on_Hf": 0.5}}, "Si_O_Si_bridges": 42, "oxygens_on_one_Si": 12, "O_O_bonds": 0}, "structure_from_the_learned_potentials": {"cell_angstrom": [10.5, 10.5, 30.0], "elements": "Si O O O O Si O Si O O O O O O O O Si O O O O Si Si O Si Si Si Si O O O O O O O O O Si O O O Si Si O O O Si O Si Si Si Si O O Si O O O O O O O Si Si O O Si Si O Si O O Hf O O O Hf O O Hf O Hf Hf Hf O O O Hf Hf Hf O O O O O O O O O O O Hf O Hf Hf O O O Hf Hf O Hf O Hf O O O O O Hf Hf O O O O O Hf O O O O Hf Hf O Hf O O O O O O O Hf Hf O Yb O O O O O Ba Ba Yb O O Yb Yb Ba Ba O O", "tags": "111110011001101000000000011101110111111111001001100110110110101100000001212111111121211212121212122122221121111111212222212221112212211122221222111111111111111111", "positions_angstrom": [[1.805, 9.179, 11.457], [7.295, 4.95, 12.036], [8.147, 1.555, 14.182], [2.652, 7.711, 11.398], [4.2, 0.175, 10.664], [8.188, 0.898, 7.104], [1.486, 5.811, 5.455], [3.666, 0.767, 12.065], [3.434, 5.119, 11.904], [5.612, 6.841, 7.452], [10.018, 4.666, 8.714], [7.937, 3.207, 10.056], [0.226, 1.298, 13.503], [2.063, 1.444, 8.075], [8.803, 9.136, 10.595], [3.98, 1.221, 6.126], [5.26, 0.381, 6.697], [0.76, 6.857, 7.77], [5.217, 0.581, 8.298], [10.128, 4.132, 6.208], [8.543, 2.496, 7.431], [6.962, 6.324, 8.25], [1.515, 7.2, 6.364], [6.756, 0.891, 6.292], [4.861, 9.972, 9.406], [2.169, 6.117, 11.527], [9.363, 2.524, 10.66], [9.207, 0.943, 13.157], [9.312, 0.175, 6.13], [3.19, 2.329, 11.835], [1.094, 5.948, 12.774], [5.37, 3.57, 11.001], [3.102, 7.544, 6.578], [0.41, 8.659, 12.021], [4.788, 0.815, 13.233], [2.579, 10.142, 12.515], [6.251, 9.343, 10.038], [1.901, 7.506, 16.703], [1.582, 10.154, 10.166], [10.374, 1.715, 9.594], [6.526, 5.487, 9.59], [4.648, 1.934, 14.472], [1.259, 4.335, 6.168], [4.125, 8.691, 8.713], [1.511, 5.719, 10.101], [7.865, 5.227, 7.385], [2.407, 1.551, 6.445], [8.682, 7.319, 12.516], [0.986, 5.7, 14.474], [0.943, 5.465, 8.592], [9.067, 4.085, 7.463], [7.746, 9.166, 9.397], [5.831, 1.73, 15.528], [0.387, 9.993, 7.994], [9.303, 8.72, 12.07], [8.904, 9.803, 13.205], [1.448, 0.438, 5.749], [8.816, 1.348, 11.632], [4.697, 3.43, 13.645], [7.754, 7.709, 8.683], [10.078, 3.69, 11.481], [8.077, 10.421, 8.449], [6.825, 4.254, 10.659], [4.17, 3.632, 12.096], [0.643, 8.482, 5.812], [5.111, 9.277, 6.373], [0.287, 9.986, 6.371], [4.492, 8.036, 7.256], [2.027, 2.975, 5.711], [0.948, 0.635, 8.995], [1.867, 4.512, 7.672], [3.154, 6.502, 17.014], [8.414, 9.724, 23.006], [5.863, 6.326, 20.566], [4.534, 9.717, 24.493], [5.941, 2.739, 20.734], [10.064, 0.958, 20.338], [9.884, 2.371, 16.187], [3.512, 0.994, 18.814], [2.277, 6.02, 19.002], [6.175, 4.452, 18.874], [4.808, 8.031, 20.367], [0.58, 0.962, 24.103], [2.27, 9.855, 19.008], [7.299, 0.975, 22.723], [8.708, 6.227, 20.88], [6.014, 7.744, 14.793], [5.831, 0.97, 24.117], [7.368, 2.762, 19.253], [3.172, 6.208, 23.012], [3.416, 9.852, 20.829], [1.725, 9.71, 24.531], [8.817, 4.424, 18.974], [4.534, 6.211, 24.494], [3.36, 6.043, 20.828], [1.726, 6.207, 24.531], [0.684, 9.52, 20.209], [6.979, 6.223, 24.545], [1.729, 2.708, 24.53], [0.709, 6.291, 20.368], [4.584, 4.467, 22.529], [0.582, 7.96, 24.108], [4.58, 0.965, 22.531], [0.581, 4.46, 24.107], [2.171, 2.681, 19.286], [3.208, 1.737, 15.156], [4.537, 2.719, 24.486], [0.727, 2.715, 20.708], [7.917, 1.469, 16.144], [9.933, 7.916, 20.412], [1.736, 4.365, 14.892], [4.858, 0.979, 20.41], [3.516, 4.32, 18.814], [10.144, 4.488, 20.436], [9.827, 0.974, 22.52], [2.205, 9.102, 16.954], [9.831, 7.969, 22.524], [4.584, 7.96, 22.534], [9.784, 9.724, 24.478], [5.831, 4.47, 24.119], [8.417, 6.223, 23.012], [6.045, 8.198, 18.614], [7.302, 7.972, 22.726], [6.98, 2.721, 24.539], [6.977, 9.721, 24.536], [3.164, 7.979, 19.166], [4.845, 4.516, 20.422], [8.696, 9.766, 20.839], [2.053, 0.96, 22.715], [9.785, 6.218, 24.485], [7.54, 3.11, 17.135], [8.415, 2.724, 23.008], [3.17, 9.711, 23.014], [8.722, 8.123, 18.836], [7.419, 9.8, 19.058], [7.57, 10.12, 16.866], [9.829, 4.472, 22.523], [2.058, 7.958, 22.722], [7.302, 4.477, 22.728], [2.054, 4.459, 22.717], [0.968, 4.289, 18.687], [9.787, 2.72, 24.48], [5.833, 7.967, 24.121], [3.17, 2.712, 23.009], [8.701, 2.708, 20.874], [9.289, 5.258, 12.578], [3.416, 2.687, 20.877], [9.871, 5.42, 14.662], [1.369, 7.136, 15.158], [5.979, 9.736, 20.611], [0.795, 7.014, 17.787], [8.481, 7.925, 15.663], [5.287, 4.909, 16.455], [7.416, 6.304, 19.019], [1.007, 1.061, 18.793], [6.22, 1.048, 18.84], [1.166, 2.307, 15.018], [9.319, 4.379, 16.925], [4.936, 9.436, 16.306], [5.881, 7.361, 12.521], [8.725, 1.062, 18.869], [7.797, 5.884, 16.889]]}, "structure_after_r2SCAN": {"cell_angstrom": [10.5, 10.5, 30.0], "elements": "Si O O O O Si O Si O O O O O O O O Si O O O O Si Si O Si Si Si Si O O O O O O O O O Si O O O Si Si O O O Si O Si Si Si Si O O Si O O O O O O O Si Si O O Si Si O Si O O Hf O O O Hf O O Hf O Hf Hf Hf O O O Hf Hf Hf O O O O O O O O O O O Hf O Hf Hf O O O Hf Hf O Hf O Hf O O O O O Hf Hf O O O O O Hf O O O O Hf Hf O Hf O O O O O O O Hf Hf O Yb O O O O O Ba Ba Yb O O Yb Yb Ba Ba O O", "tags": "111110011001101000000000011101110111111111001001100110110110101100000001212111111121211212121212122122221121111111212222212221112212211122221222111111111111111111", "positions_angstrom": [[1.831, 9.222, 11.46], [7.293, 4.886, 12.01], [8.13, 1.526, 14.161], [2.691, 7.771, 11.346], [4.208, 0.179, 10.663], [8.188, 0.898, 7.104], [1.486, 5.811, 5.455], [3.666, 0.835, 12.044], [3.476, 5.192, 11.785], [5.612, 6.841, 7.452], [10.018, 4.666, 8.714], [7.942, 3.194, 9.996], [0.218, 1.338, 13.479], [2.063, 1.444, 8.075], [8.848, 9.172, 10.549], [3.98, 1.221, 6.126], [5.26, 0.381, 6.697], [0.76, 6.857, 7.77], [5.217, 0.581, 8.298], [10.128, 4.132, 6.208], [8.543, 2.496, 7.431], [6.962, 6.324, 8.25], [1.515, 7.2, 6.364], [6.756, 0.891, 6.292], [4.861, 9.972, 9.406], [2.206, 6.184, 11.452], [9.361, 2.527, 10.644], [9.202, 0.955, 13.142], [9.312, 0.175, 6.13], [3.177, 2.386, 11.75], [1.078, 5.982, 12.618], [5.351, 3.563, 10.868], [3.102, 7.544, 6.578], [0.436, 8.673, 11.982], [4.801, 0.941, 13.188], [2.594, 10.198, 12.513], [6.257, 9.341, 10.019], [1.791, 7.945, 16.288], [1.605, 10.187, 10.159], [10.373, 1.722, 9.569], [6.548, 5.498, 9.587], [4.642, 2.118, 14.388], [1.259, 4.335, 6.168], [4.125, 8.691, 8.713], [1.55, 5.76, 10.045], [7.865, 5.227, 7.385], [2.407, 1.551, 6.445], [8.682, 7.317, 12.386], [1.032, 5.907, 14.322], [0.943, 5.465, 8.592], [9.067, 4.085, 7.463], [7.757, 9.168, 9.393], [5.812, 1.948, 15.429], [0.387, 9.993, 7.994], [9.331, 8.728, 12.022], [8.937, 9.804, 13.16], [1.448, 0.438, 5.749], [8.813, 1.356, 11.61], [4.721, 3.572, 13.509], [7.754, 7.709, 8.683], [10.061, 3.713, 11.451], [8.077, 10.421, 8.449], [6.828, 4.227, 10.618], [4.166, 3.689, 11.976], [0.643, 8.482, 5.812], [5.111, 9.277, 6.373], [0.287, 9.986, 6.371], [4.492, 8.036, 7.256], [2.027, 2.975, 5.711], [0.948, 0.635, 8.995], [1.867, 4.512, 7.672], [3.048, 6.986, 16.701], [8.122, 10.179, 22.585], [5.569, 6.751, 20.2], [4.241, 10.172, 24.071], [5.64, 3.197, 20.335], [9.779, 1.422, 19.904], [9.793, 2.74, 15.961], [3.254, 1.47, 18.429], [2.034, 6.464, 18.577], [5.903, 4.894, 18.488], [4.513, 8.447, 19.983], [0.287, 1.418, 23.682], [2.024, 10.326, 18.615], [7.007, 1.43, 22.301], [8.46, 6.693, 20.498], [5.795, 7.697, 14.58], [5.538, 1.425, 23.695], [7.087, 3.228, 18.885], [2.879, 6.663, 22.59], [3.122, 10.32, 20.415], [1.432, 10.165, 24.109], [8.531, 4.849, 18.694], [4.241, 6.667, 24.072], [3.072, 6.506, 20.406], [1.433, 6.662, 24.109], [0.406, 9.974, 19.757], [6.686, 6.679, 24.123], [1.436, 3.164, 24.108], [0.435, 6.768, 19.887], [4.291, 4.923, 22.107], [0.289, 8.416, 23.686], [4.287, 1.42, 22.11], [0.288, 4.915, 23.685], [1.904, 3.135, 18.895], [3.169, 1.943, 14.99], [4.244, 3.175, 24.064], [0.438, 3.176, 20.284], [7.854, 1.756, 16.106], [9.684, 8.381, 20.04], [1.798, 4.591, 14.782], [4.591, 1.426, 20.016], [3.21, 4.764, 18.441], [9.902, 4.967, 20.063], [9.534, 1.43, 22.098], [1.999, 9.549, 16.53], [9.538, 8.424, 22.102], [4.291, 8.415, 22.113], [9.491, 10.179, 24.056], [5.538, 4.925, 23.697], [8.124, 6.679, 22.59], [5.793, 8.58, 18.284], [7.009, 8.427, 22.305], [6.687, 3.176, 24.117], [6.684, 10.176, 24.114], [2.858, 8.439, 18.79], [4.557, 4.958, 20.021], [8.424, 10.246, 20.421], [1.76, 1.415, 22.294], [9.492, 6.673, 24.064], [7.404, 3.534, 16.807], [8.122, 3.18, 22.586], [2.877, 10.166, 22.592], [8.484, 8.533, 18.47], [7.132, 10.186, 18.72], [7.354, 10.353, 16.633], [9.536, 4.927, 22.101], [1.765, 8.414, 22.3], [7.009, 4.932, 22.306], [1.761, 4.915, 22.295], [0.664, 4.739, 18.254], [9.495, 3.175, 24.058], [5.54, 8.422, 23.699], [2.877, 3.167, 22.587], [8.414, 3.071, 20.469], [9.277, 5.291, 12.56], [3.128, 3.139, 20.479], [9.927, 5.637, 14.583], [1.422, 7.443, 14.734], [5.665, 10.158, 20.227], [0.583, 7.401, 17.237], [8.599, 8.296, 15.648], [5.272, 5.379, 15.99], [7.162, 6.713, 18.693], [0.758, 1.516, 18.393], [6.014, 1.472, 18.506], [1.125, 2.505, 14.932], [9.237, 4.743, 16.692], [4.834, 9.599, 15.945], [5.892, 7.342, 12.331], [8.5, 1.508, 18.349], [7.728, 6.274, 16.608]]}, "run_times": ["melt and quench of 2 cells with the learned potential PET-MAD, 64 runs (162 atoms): 2,030 to 5,521 s each on 4 vCPUs (AMD EPYC, Intel Xeon).", "r²SCAN relaxation in VASP, 128 runs (162 atoms): 865 to 6,816 s each on 16 vCPUs (AMD EPYC, Intel Xeon).", "HSE06 single point in VASP, 4 runs (162 atoms): 1,138 to 2,024 s each on 16 vCPUs (AMD EPYC, Intel Xeon)."]}